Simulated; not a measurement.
{"material": "amorphous Al₂₉Ti₂₇Zr₂₅Hf₁₉ oxide", "nominal_atomic_percent": {"Al": 10.16, "Hf": 6.65, "O": 64.97, "Ti": 9.46, "Zr": 8.76}, "how_its_cells_were_made": "The learned potential PET-MAD-S 1.6 cooled 6 melts of about 99 atoms (starting temperature 3600 to 4300 K) at 79 to 95 K/ps, with its pressure corrected to DFT's, to 45% of their starting temperature, and then to 300 K in a few ps. VASP, in r²SCAN+rVV10 without spin, then relaxed each glass's atoms and volume at 0 K. Springs kept the hot anions from pairing. So fast a quench leaves more disorder than a real glass has, and the composition may really crystallise or unmix.", "cell": "Number 5 of 6. One cell's values scatter about the glass's.", "atoms_in_the_cell": {"Al": 10, "Hf": 7, "O": 65, "Ti": 9, "Zr": 9}, "structure": {"method": "A learned potential's quench, last relaxed in r²SCAN+rVV10 by our DFT code.", "cubic_cell_side_angstrom": 10.672, "positions_angstrom": {"Al": [[8.07, 7.67, 0.18], [10.53, 6.7, 1.41], [9.46, 0.75, 4.6], [6.09, 1.61, 9.97], [9.84, 5.46, 7.8], [3.91, 9.33, 3.41], [7.26, 9.45, 4.28], [5.68, 1.06, 3.78], [5.32, 7.08, 4.99], [2.28, 8.4, 5.46]], "Hf": [[6.77, 4.76, 6.19], [9.47, 4.17, 4.41], [4.89, 3.89, 3.08], [3.21, 1.6, 0.17], [4.2, 9.91, 8.21], [10.63, 8.92, 3.33], [1.91, 0.78, 3.53]], "O": [[0.29, 9.99, 7.55], [0.61, 4.85, 3.74], [0.21, 2.03, 7.08], [3.02, 4.57, 3.85], [8.63, 4.61, 2.57], [4.01, 0.4, 3.57], [5.01, 0.95, 0.78], [9.61, 7.28, 7.62], [4.04, 8.2, 4.74], [6.19, 4.88, 1.84], [9.34, 2.29, 3.87], [1.94, 7.63, 9.67], [9.75, 3.69, 8.44], [7.48, 1.16, 0.42], [2.26, 0.33, 1.41], [8.0, 8.85, 6.03], [4.59, 8.57, 10.02], [2.45, 3.94, 6.69], [0.46, 0.29, 4.95], [5.58, 5.44, 4.3], [2.29, 6.65, 5.81], [2.97, 10.44, 9.78], [2.49, 1.54, 7.85], [0.08, 0.11, 2.49], [6.07, 10.59, 9.36], [2.1, 9.3, 3.78], [10.14, 0.35, 10.09], [2.49, 1.56, 5.32], [6.6, 7.83, 4.04], [8.36, 9.51, 8.34], [9.47, 2.88, 0.84], [0.93, 8.15, 1.61], [1.38, 2.43, 10.28], [2.74, 9.6, 6.73], [8.82, 0.72, 6.27], [8.22, 3.32, 6.07], [6.38, 10.23, 2.81], [5.22, 5.8, 9.35], [8.9, 9.89, 3.87], [6.96, 7.49, 9.55], [1.23, 2.51, 2.59], [0.33, 8.34, 5.32], [1.11, 5.41, 1.09], [5.75, 8.94, 7.37], [8.08, 9.4, 0.46], [6.52, 0.19, 5.1], [5.03, 2.62, 4.75], [4.48, 2.2, 9.31], [5.32, 3.81, 7.33], [8.08, 5.59, 4.83], [6.42, 3.4, 10.23], [3.04, 4.38, 9.4], [9.44, 7.28, 2.76], [3.54, 6.51, 0.64], [9.4, 6.63, 0.13], [6.65, 7.45, 1.32], [3.5, 3.34, 1.62], [7.75, 1.51, 8.47], [5.0, 0.78, 7.14], [4.23, 8.91, 1.77], [6.33, 2.4, 2.71], [0.78, 5.38, 8.78], [5.89, 6.56, 6.55], [7.95, 5.48, 7.62], [10.59, 4.92, 6.17]], "Ti": [[9.04, 2.33, 7.37], [9.85, 8.86, 6.75], [1.69, 5.07, 5.42], [1.88, 4.19, 2.42], [1.39, 0.54, 6.72], [4.94, 4.06, 9.14], [5.2, 6.98, 0.04], [2.06, 5.89, 10.08], [8.45, 0.01, 9.82]], "Zr": [[0.09, 1.48, 0.96], [1.22, 3.34, 8.4], [7.41, 6.21, 2.94], [6.02, 9.89, 0.89], [2.62, 8.88, 0.44], [6.99, 10.63, 7.1], [3.92, 2.37, 6.5], [7.59, 3.22, 1.31], [7.34, 7.53, 7.66]]}}, "density": {"method": "The volume that VASP's r²SCAN+rVV10 gave after the learned potential's quench.", "known_error": "It was 4% from the measured density (root mean square) in 45 oxide glasses and dense films.", "g_per_cm3": 5.21}, "thermal_conductivity": {"method": "Calculated by the harmonic theory of Allen and Feldman, in r²SCAN+rVV10 without spin, by our plane-wave PAW DFT code. That relaxed the cell's atoms again at its volume, to 0.003 eV/Å, and found its force constants by perturbation theory, at 500 eV and Γ. They were interpolated to 4×4×4 wavevectors, with the long-ranged forces of the Born charges. A mode's diffusivity sums its couplings to the others by the heat flux, and we gave that sum's delta function a Gaussian's standard deviation of 1.3 meV, which is four spacings of the lower half of the modes. The modes have Bose–Einstein statistics, and the structure is frozen at every temperature. Anharmonicity, the long free paths of sound waves, any electrons' heat and a film's interfaces are left out.", "known_error": "It usually reads low, and it failed its check on films. For about 55 bulk oxide glasses at room temperature, it gave a median 0.8 of the measured value, and 0.65 to 1.1 for eight in ten. About a quarter of those were measured as diffusivities, which we multiplied by our own heat capacities. For 19 oxide and nitride films the median was 0.8 too, but that range was 0.5 to 1.6, and it predicted the changes between one laboratory's films no better than assuming none. In–Zn and In–Ga–Zn oxides read 0.45 to 0.75, and no oxide of Hf or Zr could be checked. Other temperatures are nearly unchecked, and the cold values can be much lower still, as Si₃N₄'s was at 100 K.", "at_300_k_w_per_m_k": 0.918, "along_x_y_and_z_at_300_k_w_per_m_k": [1.0, 0.927, 0.827], "by_temperature_w_per_m_k": {"100 K": 0.393, "150 K": 0.584, "200 K": 0.731, "250 K": 0.839, "300 K": 0.918, "400 K": 1.02, "500 K": 1.08, "600 K": 1.11}}, "dielectric_response": {"method": "Perturbation theory in r²SCAN+rVV10 by our DFT code, on a shifted 2×2×2 mesh, with the ions' part from the harmonic modes at Γ. One soft mode can dominate that part in a cell.", "known_error": "These weren't themselves checked against measurements. In 356 oxide cells both constants were a median 2% above those of a method in VASP, whose static constant erred by about 25% against measured oxides. That one was 1.6 to 1.8 times too high for five of nine films with much La or Zr, and only 0.4 to 0.6 of the four highest measured constants, those of Nb₂O₅, SrTa₂O₆, LaLuO₃ and a bismuth borate.", "electronic_dielectric_constant": 4.16, "static_dielectric_constant": 19.0, "mean_born_charges_e": {"Al": 3.04, "Hf": 4.94, "O": -2.34, "Ti": 4.62, "Zr": 5.06}}, "run_times": ["r²SCAN+rVV10 relaxation, perturbation theory with a field and Allen–Feldman sums in our DFT code (100 atoms): 725 s on 16 vCPUs (AMD EPYC)."]}